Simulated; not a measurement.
{"series": "Ti(N(CH3)2)4* → Ti(N(CH3)2)3* + N(CH3)2* on C54-TiSi₂(111)", "what_changes": "the layer that covers the face", "about": "These values are gathered from the members' own records, and the series may have further members that aren't given here. A pair of members is compared in the methods that have both. The methods disagree on it if two put it in opposite orders, each by more than any stated margin, and it's otherwise too close to tell if one is within that margin. Signs are counted likewise. A percentage is null where the mean size is within the margin. Agreement between methods doesn't show that they're right.", "quantities": [{"quantity": "the top above the free molecule, in eV", "methods_and_checks": ["Plane-wave PAW DFT. rev-vdW-DF2 made the structures and vibrations, from starts that learned potentials proposed, and r²SCAN+rVV10, optB88-vdW and RPBE are single points on those structures. optB88-vdW is close kin to rev-vdW-DF2, so their agreement shows little. RPBE has no dispersion, so it binds large fragments too weakly, to the slab and to each other. A star marks what is adsorbed. Energies are electronic, with no zero-point energy unless they say so. PET-MAD ran with D3 dispersion. A covered cell keeps its whole layer, and no barrier to getting through that is counted. Against 15 barriers of small molecules on Ru, Rh, Ir and NiAl, derived from measurements (three are those of functionals that match molecular beams, one of them RPBE), the mean absolute error was 0.41 eV (46% of the mean size) in rev-vdW-DF2, 0.50 (55%) in r²SCAN+rVV10, 0.35 (39%) in optB88-vdW and 0.16 (18%) in RPBE. On average rev-vdW-DF2 put the 7 from the gas 0.56 eV (77%) too low, the 5 splittings on the surface 0.29 eV (31%) too low and the 3 recombinations 0.28 eV (22%) too high. In rev-vdW-DF2, 29 differences between them of over 0.2 eV (0.87 on average) were 58% off, and 86% had the right sign. So rev-vdW-DF2 missed our pass mark (0.2 eV and 25%, with differences under 50% off and 85% right in sign). RPBE met it. Trends between faces are barely tested. No measured case had a halogen, a precursor or a large ligand, or was on Mo or a silicide. That check is of clean faces. Among spectators only two values were checked, water's binding among O on Ru and CO's barrier to burning among O on Rh (with 0.44 of a layer, against the measured 0.5), and the mean absolute error was 0.18 eV (20% of the mean size) in rev-vdW-DF2, 0.33 (37%) in r²SCAN+rVV10, 0.18 (21%) in optB88-vdW and 0.27 (30%) in RPBE. These are too few for a pass."], "members": [{"member": "none", "rev-vdW-DF2": -1.55, "r²SCAN+rVV10": -1.68, "optB88-vdW": -1.68, "RPBE": 0.64}, {"member": "N(CH3)2*, 7 in the cell, or 3.9 a nm²", "note": "Its own record lists doubts.", "rev-vdW-DF2": 1.77, "r²SCAN+rVV10": 1.71, "optB88-vdW": 1.46, "RPBE": 3.75}, {"member": "I*, 10 in the cell, or 5.5 a nm²", "note": "Its own record lists doubts. ", "rev-vdW-DF2": -0.33, "r²SCAN+rVV10": -0.58, "optB88-vdW": -0.65, "RPBE": 1.81}, {"member": "CH3*, 14 in the cell, or 7.7 a nm²", "note": "Its own record lists doubts. ", "rev-vdW-DF2": 1.75, "r²SCAN+rVV10": 1.72, "optB88-vdW": 1.45, "RPBE": 4.13}, {"member": "Cl*, 16 in the cell, or 8.8 a nm²", "note": "On the lowest proposed path DFT couldn't converge this step's saddle, so the barrier is only an estimate, which may be too high or too low. Its own record lists doubts. ", "rev-vdW-DF2": 0.0, "r²SCAN+rVV10": -0.51, "optB88-vdW": -0.43, "RPBE": 2.46}, {"member": "Si*, 16 in the cell, or 8.8 a nm²", "note": "Its own record lists doubts.", "r²SCAN+rVV10": -1.22, "optB88-vdW": -1.38, "RPBE": 1.16}, {"member": "H*, 24 in the cell, or 13.2 a nm²", "note": "Its own record lists doubts. ", "r²SCAN+rVV10": -0.38, "optB88-vdW": -0.18, "RPBE": 2.71}, {"member": "Ti*, 32 in the cell, or 17.6 a nm²", "note": "Its own record lists doubts.", "rev-vdW-DF2": -2.98, "r²SCAN+rVV10": -3.29, "optB88-vdW": -3.01, "RPBE": 0.03}]}]}